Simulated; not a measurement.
{"formula": "Ra2NbMoO6", "space_group": "Fm-3m", "property": "magnetic ground state among collinear orders", "method": {"name": "r²SCAN+U (U = 2.7 eV on Mo)", "program": "dft", "known_error": "On oxides and halides with a U in our tests, it told rightly whether a magnet has a net moment or is an antiferromagnet in 158 of 184, missed measured ordered moments by 0.3 μB on average, and gave an order to 10 of 11 that really have none."}, "notes": ["The moments are spins alone, and a site's is that within a sphere whose radius is about 0.4 of its atom's shortest bond. That holds only a third to three quarters of a 4d or 5d ion's spin.", "The values with spin–orbit coupling rest on a further run, with no atom moved and the spins started along c. All the others leave it out.", "Nearly all the compounds of Ra from which the hull is built are copies of like elements' compounds, so a missing competing phase is likelier than usual.", "The gap in r²SCAN+U may be too narrow, but a U on Mo or W can also open a gap in a crystal that is really a metal."], "caution": "Some of these results are doubtful; see the notes after them.", "structure": {"cell": {"a": 8.322}, "sites": [["Ra", "8c", 0.25, 0.25, 0.25], ["Nb", "4a", 0, 0, 0], ["Mo", "4b", 0.5, 0.5, 0.5], ["O", "24e", 0.2416, 0, 0]], "relaxed_in": "r²SCAN+U (U = 2.7 eV on Mo)", "starting_structure": "a guess, made by putting other elements into another crystal's structure, with its cell estimated from like compounds, by learned potentials and a fit to DFT's volumes"}, "values": {"magnetic_order": "antiferromagnetic", "kind_of_order_is_decided_in_this_method": true, "net_moment_μB_per_formula_unit": 0.0, "site_moments_μB": {"Mo": [1.71, -1.71]}, "with_spin_orbit": {"sizes_of_spin_moments_μB": {"Mo": 1.71}}, "without_it_on_the_same_k_points": {"sizes_of_spin_moments_μB": {"Mo": 1.71}}, "list_of_orders": [{"order": "the ground state's order (spins opposed in 2/3 of the Mo–Mo pairs at 5.89 Å)", "energy_meV_per_magnetic_atom": -57}, {"order": "spins opposed in half of the Mo–Mo pairs at 5.89 Å", "energy_meV_per_magnetic_atom": -46}, {"order": "parallel spins", "energy_meV_per_magnetic_atom": 0}, {"order": "no moments", "energy_meV_per_magnetic_atom": 2238}]}, "ground_state": {"method": "r²SCAN+U", "program": "dft", "energy_above_hull_meV_per_atom": 0}, "notes_on_the_results": {"notes": ["By their coarse meshes of k-points, the list's energies can be several meV off.", "The lowest calculated mixture of competing phases rests on the fitted energy of Mo, with which that metal's compounds are usually off by 0.1 eV for each of its atoms, and seldom by over 0.3. Alloys and other metal-rich compounds of Mo are left out in r²SCAN+U, and one of them might lower the mixture.", "Spins are opposed in 2/3 of the Mo–Mo pairs at 5.88 Å and in none at 8.32 Å. The spins form alternating (100) layers, 4.2 Å apart.", "This is the lowest state found from four collinear starts. The list's distances and energies, per Mo, are from rougher runs with fewer k-points, on the structure relaxed from parallel spins. With the two compared states relaxed and with the full k-points, this state lies 58 meV per Mo below parallel spins. In the list, the state at +2238 is a metal."]}}